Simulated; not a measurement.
{"formula": "La2CoN", "space_group": "Immm", "property": "a calculation that gave no result", "of": {"calculation": "the spins' linear response", "settings": {"transition": "Néel", "functional": "r2SCAN"}}, "method": {"name": "the spins' linear response, for the crystal as relaxed in r²SCAN+rVV10", "program": "dft"}, "notes": ["The remaining notes are on the crystal's structure and ground state.", "A non-collinear magnetic order, of which none was calculated, may be lower.", "r²SCAN+rVV10 can give a metal moments that are too large, or that the real one lacks, and can choose the wrong order.", "r²SCAN puts the magnetic metals Cr, Fe and Co too low in energy beside many of their compounds, so this crystal's energy above the hull may be too high."], "caution": "The crystal's structure or ground state is in some doubt; see the notes after the results.", "structure": {"cell": {"a": 3.654, "b": 3.71, "c": 14.1}, "sites": [["La", "4i", 0, 0, 0.3789], ["Co", "2a", 0, 0, 0], ["N", "2b", 0, 0.5, 0.5]], "relaxed_in": "r²SCAN+rVV10", "starting_structure": "a calculated one from the Alexandria database"}, "ground_state": {"method": "r²SCAN+rVV10", "program": "dft", "energy_above_hull_meV_per_atom": 137, "magnetic_order": "antiferromagnetic"}, "notes_on_the_results": {"notes": ["The calculation in r²SCAN gave no ordering temperature. The response couldn't be completed, as happens where a moment dies on the finer mesh or the state is unstable, so there are no values.", "The remaining notes are on the crystal's structure and ground state.", "In its magnetic order, a distortion strains the crystal by up to 0.5% and shifts atoms by up to 0.01 Å, which is averaged out in the structure that is given."]}, "run_times": {"this_calculation": ["r²SCAN single point (8 atoms, 96 k-points, spin-polarised, light settings): 35 s on 4 vCPUs (Intel Xeon).", "r²SCAN single point with exchange couplings, stopped by an error (8 atoms, 525 k-points, spin-polarised): 2.2 min on 16 vCPUs (AMD EPYC).", "Together these used 37 vCPU-minutes."]}}